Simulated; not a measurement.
{"formula": "GaAs", "space_group": "F-43m", "property": "point defect", "of": {"defect": "Er on Ga's site"}, "method": {"name": "HSE06 supercell at one k-point, with the atoms relaxed from where r²SCAN left them after a search in PBEsol, and corrected for its size, with r²SCAN's changes of energy in a larger supercell of 128 atoms, with the 4f electrons of Er held in the core, as many as Er³⁺ has", "program": "VASP 6.6.1, with our DFT code for the band gap and the permittivities, and pydefect 0.10.1 for the correction", "known_error": "This sort of defect wasn't checked systematically, but donors' levels deeper than 0.1 eV were 0.3 eV from measured ones on average, and anion vacancies' 0.5 eV; any level at which the 4f shell of Er gains or loses an electron is missing, and so is any charge that needs one; those tests had no larger supercell and no relaxation in the hybrid. This method failed a later check on impurities of many sorts, though it would have passed without the cases in Ge. It missed 11 of 52 measured levels, and we allowed at most a fifth. With each missed one put at a band edge, it was off by 17% of the gap on average, and a guess of mid-gap by 24%. That leaves out 54 more, which it hadn't settled or hadn't been run for. Of the 33 in hosts other than Ge it missed 2, and was off by 9%, against that guess's 24%."}, "notes": ["The 4f electrons of Er are held in the core, so any band edge, level or trapping that they would bring is left out.", "An electron that might trap itself beside it wasn't sought. Only the nearest neighbours are listed, so longer bonds may be left out."], "values": {"host_band_gap_eV": 1.35, "stable_charges": [0], "transition_levels": []}, "structure": {"cell": {"a": 5.666}, "sites": [["Ga", "4a", 0, 0, 0], ["As", "4c", 0.25, 0.25, 0.25]], "relaxed_in": "r²SCAN", "starting_structure": "a measured one from the Crystallography Open Database"}, "ground_state": {"method": "r²SCAN", "program": "our DFT code", "energy_above_hull_meV_per_atom": 0, "magnetic_order": "none"}, "notes_on_the_results": {"notes": ["Charges from +2 to −2 were calculated, in a supercell of 54 atoms whose images lie 12.0 Å apart. There, at one mean-value k-point, away from Γ, VASP relaxed 19 defect structures with PBEsol, and then, with r²SCAN, the best at each charge that the defect held. A relaxation stops, often at its first step in the second functional, once it is predicted to gain under 4 meV more in the first or 8 meV in the second, and that gain is counted. One that runs out of steps may have up to 50 meV left. The size correction (after Kumagai and Oba) uses a static permittivity of 13.6.", "VASP then relaxed the perfect cell and five of the defect's structures in HSE06, on the same lattice. The perfect cell's atoms hardly moved. The valence-band top is the perfect cell's highest level, moved by r²SCAN's step from its k-point to the true top, and the gap of 1.4 eV is HSE06's by our DFT code.", "With r²SCAN, VASP also relaxed the states that are stable or nearly so in a larger supercell, of 128 atoms whose images lie 16.0 Å apart, and corrected them likewise. That changed their energies by −0.22 eV at +1 and −0.12 eV at 0. HSE06 wasn't run in that cell, and its energies at those charges are given the same changes.", "The defect is neutral at every Fermi level, with no level found in the gap. No positive state was found to be stable in the gap (though +1 misses by under 0.01 eV). No negative state was found to be stable in the gap.", "Counting from the valence-band top, the study from r²SCAN's energies, in the same gap, has no level in the gap.", "At a charge of 0, it has 4 As at 2.64 to 2.67 Å, where Ga had 4 As at 2.45 Å.", "At a charge of +2 it can rearrange, but the best such structure that was found misses being stable by 0.37 eV where it comes nearest: it has 4 As at 2.73 to 2.82 Å, where Ga had 4 As at 2.45 Å, and lies 0.9 Å off the site.", "The defect's own relaxation in HSE06 gained 0.01 eV at +2, 0.01 eV at +1, 0.00 eV at 0, 0.49 eV at −1 and 0.02 eV at −2.", "The functionals r²SCAN, HSE06 and DD-RSH-CAM agree that this defect stays neutral, with no donor or acceptor level. Further charges may be stable in DD-RSH-CAM. These results aren't independent: each hybrid starts from r²SCAN's structures and spins and tries no other charge, and r²SCAN takes HSE06's band edges.", "Across a series of dopants on Ga's site in this crystal, r²SCAN, HSE06 and DD-RSH-CAM mostly agree on the trend of the levels that all three give as values. Among 19 dopants, 142 pairs of those levels have the same charges and lie at least 5% of the gap apart in some functional, and all three put 128 of these pairs in the same order. That leaves out any level that one of them doesn't settle, on which they may agree less. On whether a dopant can turn positive, negative, both or neither anywhere in the gap, they agree for 26 of the 29 whose stable charges all three give.", "The remaining notes are on the crystal's structure and ground state.", "At its size, the gap in r²SCAN is typically 20 to 40% too narrow, by our tests, and can be under half the real one."]}, "run_times": {"this_property": ["Our DFT code, r²SCAN single point (2 atoms, 6×6×6 k-mesh): 3 s on 4 vCPUs (AMD EPYC).", "Our DFT code, HSE06 single point with band energies (2 atoms, 7×7×7 k-mesh, bands at 1 k-point): 8 s on 16 vCPUs (AMD EPYC).", "Our DFT code, r²SCAN single point with band energies (2 atoms, 7×7×7 k-mesh, bands at 4 k-points): 4 s on 4 vCPUs (AMD EPYC).", "Our DFT code, r²SCAN DFPT Γ-point phonons, permittivity and Born charges with their ground state (2 atoms, 8×8×8 k-mesh, further k-points of its own for the field's response): 16 s on 4 vCPUs (Intel Xeon).", "pydefect, finite-size charge corrections, 26 runs: 2 to 4 s each on 4 vCPUs (Intel Xeon), summing to 57 s.", "Its runs, timed or not, include those on the perfect crystal, and the semilocal search for the defect's structures."]}}